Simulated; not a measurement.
{"property": "capture of carriers at a defect's level", "host": "crystalline InGaZnO₄, with Ga and Zn ordered in rows", "formula": "InGaZnO4", "space_group": "P2/m", "defect": "Zn on a site of In", "symbol": "Zn_In", "level": "(0/-1)", "lies_on": "site 1 of In's 2 kinds (6 O at a mean 2.19 Å in the crystal)", "series": ["Capture at the levels of Zn_In in crystalline InGaZnO₄, with Ga and Zn ordered in rows", "Capture at the (0/-1) level of Zn_In in crystalline InGaZnO₄, with Ga and Zn ordered in rows, alone and with a neighbouring defect", "Capture at the (0/-1) level of defects on a site of In in crystalline InGaZnO₄, with Ga and Zn ordered in rows", "Capture at the (0/-1) level of Zn on a cation's site, in several hosts"], "method": "Every value is calculated by DFT, and not measured, in our plane-wave PAW DFT code. Each is under its method's name: the screened hybrid HSE06; DD-r²SCAN, which is r²SCAN with a share of 1/ε∞ = 0.247 of unscreened exact exchange; the middle-range hybrid HISS; or plain r²SCAN, whose gap is too narrow. The cell has 168 sites, on r²SCAN's lattice, with one mean-value k-point and smooth cutoffs centred on 510 eV (HSE06 and HISS) and 540 eV (DD-r²SCAN and r²SCAN). Each charge's start came from a search of many sites, shapes and spins in r²SCAN and HSE06. HSE06 relaxed those starts. To find two states that a downhill path joins, one charge's structure is then given the other charge and relaxed. Each method relaxed both states at those spins, and followed each along the line through the minima, with closed shells kept unpolarised. Lower electronic states were searched for at both minima's structures, and not at the other points. The points take a looser SCF tolerance than the default, which moved a test's energy by under 0.2 meV. Where the carrier leaves its orbital on the defect, the difference of the two curves is extended as a straight line. Levels have Kumagai and Oba's correction (Phys. Rev. B 89, 195205), and count from that method's own band edges. The ions beyond the cell are added, as a second vibration that a point charge displaces, to the relaxation energies, Huang–Rhys factors, light, barriers and cross-sections. Cross-sections follow Alkauskas, Yan and Van de Walle (Phys. Rev. B 90, 075202), on each method's anharmonic curves. All take HSE06's electron–phonon coupling with the bands within 26 meV of the edge, uncorrected for the cell's charge, and a point charge's Sommerfeld factor at HSE06's harmonic mean mass. That analysis is by our own code. There is no spin–orbit coupling, dispersion term, vibrational entropy or narrowing of the gap by vibrations.", "lab_check": {"result": "This kind missed most of the marks that were set before it was compared with measurements. Only its levels passed. The figures are HSE06's, mostly for Si, Ge and GaN, and no gate oxide or silicon nitride was checked.", "levels": "Passed in HSE06 and DD-r²SCAN, and missed in the other two. 55 of 57 were found, and missed by 0.13 eV on average (10% of the gap), and by up to 0.67. DD-r²SCAN's missed by 0.13, HISS's by 0.18 and r²SCAN's by 0.28. Differences within a host missed by 0.14 eV, which is 90% of their mean size, though those over 0.2 eV had the right sign in 93% of pairs. The only three in oxides (Ga₂O₃ and ZnO) were all about 0.4 eV too shallow (34 to 71% of their depth). HSE06's gaps of GaN and AlN are 8% too narrow, and the other hybrids' 5 to 16% too wide. Oxides' gaps may be further off.", "relaxation_energies": "Missed. 20 were too large by 0.17 eV on average (53% of the measured mean), as an offset and not a factor, and the other hybrids' were larger still. In GaN about 0.07 eV of that comes from how the measured ones are defined. Changes within a host were good to 28%, and those over 0.1 eV had the right sign in 96% of pairs. Ten phonon energies were 37% too low, largely as they leave out the ions beyond the cell.", "light": "Missed. All 16 energies were too low, by 0.45 eV on average (17%; DD-r²SCAN's missed by 12% and HISS's by 11%) and by up to 1.3 in ZnO, though changes over 0.2 eV within a host all had the right sign. Ten widths in GaN were within 11% on average, but their order was unreliable.", "cross_sections": "Missed badly. 30 of 44 got a value. The 16 that release under three times their relaxation energy were off by a median factor of 10, and by up to 10⁵. The other 14 were off by a median factor of about 6,000, and by up to 10¹⁰ or more, nearly all too low, as were all 7 at attractive centres.", "barriers": "Missed. The cross-sections' own had a value for only 11, which missed by 0.02 eV on average, or as much as their size. Of the 16 classical barriers on the curves, 8 were under 0.1 eV, and the rest were 0.12 to 2.3 eV. So a high barrier or a small cross-section here doesn't show that the real capture is slow."}, "known_error": "A random sample, of 69 levels of 25 defects, was repeated in HSE06 in a cell about twice as large, at one k-point. In gaps over 2 eV the levels moved by 0.3% of the gap on average, the relaxation energies by 1.5% of their mean and the barriers by 5% of theirs. In narrower gaps those were 1.3%, 7% and 27%, the last mostly in a few cases. Cross-sections typically moved under twofold, but at worst by over 10⁵ (in Ge). By the later, fuller set of those repeats, about one in nine distances between the minima, and one in seven Huang–Rhys factors, moved by 10% or more. Searching 26 crossings in all coordinates changed their barriers by about 20% of their mean, and lowered 5 by over 0.1 eV. In a small cell, VASP's HSE06 repeated 172 sums of the two relaxation energies to 0.3% of their mean in the wider gaps, and to 0.5% in the narrower. In one more it ended in another electronic state, and was 55% higher. A barrier that rests on an extended curve is rough. Searching 47 defects again, with three times the random moves, found a state that was over 0.1 eV lower at 5 of their 154 stable charges (3%), all in oxides.", "definitions": "Q is the mass-weighted distance along the straight line from the higher charge's minimum (x = 0) to the lower's (x = 1). A charge's relaxation energy is its energy at the other's structure above its own minimum. Its phonon energy is from the cell's curvature along Q about that minimum, and its Huang–Rhys factor counts the phonons in its relaxation. A barrier on the curves is the least classical energy at which the two states meet, with the carrier at its band's edge. Tunnelling or a crossing off the line can make a real activation energy far lower, and a repulsive centre's field adds to it. Marcus's is (released − λ)²/4λ, for the mean relaxation energy λ, where the two are within twofold. A capture is inverted if it releases more than the final charge's relaxation energy. Light's energies are vertical ones, between the level and that band's edge. They're given where they lie in the gap and both charges keep the carrier on the defect, and don't show that it glows. A width is at half height, for a Gaussian. It takes one vibration along the line for all those in the cell, and so is narrower than they would give wherever soft and stiff ones both take part. A cross-section is for direct capture by many phonons alone, into one final structure, and is the coefficient over √(3kT/m), with the density-of-states mass. It leaves out capture through excited or hydrogen-like states, other vibrations, Auger capture and light, so a real one can be far larger. The carrier is taken to be in its band, though many oxides trap holes by themselves. A host's atom between the sites, with an empty site beside it, has sometimes just swung aside by about 1 Å, with its bonds whole. A small v is a vacancy.", "notes_with_values_in_HSE06_unless_they_name_another_method": ["Some of these results are doubtful; see the notes after them."], "band_gap_eV": {"HSE06": 3.02, "DD-r²SCAN": 4.08, "HISS": 4.04, "r²SCAN": 1.79}, "level_above_valence_band_eV": {"HSE06": 0.54, "DD-r²SCAN": 1.08, "HISS": 0.97, "r²SCAN": 0.22}, "distance_between_the_minima_u½Å": {"HSE06": 1.41, "DD-r²SCAN": 3.66, "HISS": 4.06, "r²SCAN": 0.92}, "longest_move_of_an_atom_Å": {"HSE06": 0.09, "DD-r²SCAN": 0.23, "HISS": 0.26, "r²SCAN": 0.06}, "part_of_each_relaxation_energy_from_ions_beyond_the_cell_eV": 0.26, "states": [{"charge": 0, "net_spin_μB": 1, "structure_in_HSE06": "One Zn lies on a 6-fold site of In, with 6 O at 2.04 to 2.28 Å.", "relaxation_is_a_rough_one_from_an_extended_curve_in": "HSE06 and r²SCAN", "relaxation_energy_eV": {"HSE06": 0.56, "DD-r²SCAN": 0.73, "HISS": 0.92, "r²SCAN": 0.37}, "phonon_energy_meV": {"HSE06": 37, "DD-r²SCAN": 22, "HISS": 23, "r²SCAN": 32}, "Huang_Rhys_factor": {"HSE06": 12.0, "DD-r²SCAN": 25.0, "HISS": 33.0, "r²SCAN": 7.2}}, {"charge": -1, "net_spin_μB": 0, "structure_in_HSE06": "One Zn lies on a 6-fold site of In, with 6 O at 2.12 to 2.27 Å.", "relaxation_energy_eV": {"HSE06": 0.66, "DD-r²SCAN": 1.28, "HISS": 1.43, "r²SCAN": 0.44}, "phonon_energy_meV": {"HSE06": 40, "DD-r²SCAN": 27, "HISS": 27, "r²SCAN": 42}, "Huang_Rhys_factor": {"HSE06": 14.0, "DD-r²SCAN": 41.0, "HISS": 47.0, "r²SCAN": 8.0}}], "electron_capture": {"reaction": "Zn_In(0) + e⁻ → Zn_In(-1)", "centre": "neutral", "energy_released_eV": {"HSE06": 2.48, "DD-r²SCAN": 3.01, "HISS": 3.07, "r²SCAN": 1.57}, "Marcus's_barrier_eV": {"HSE06": 1.45, "DD-r²SCAN": 1.0, "HISS": 0.76, "r²SCAN": 0.84}, "emitted_light_eV": {"HSE06": 1.82, "DD-r²SCAN": 1.73, "HISS": 1.64, "r²SCAN": 1.13}, "its_width_at_0_K_eV": {"HSE06": 0.45, "DD-r²SCAN": 0.5, "HISS": 0.5, "r²SCAN": 0.4}, "absorbed_light_that_frees_the_carrier_eV": {"DD-r²SCAN": 3.74, "HISS": 3.99}, "doubts_on_the_cross_section": "In HSE06 the capture releases over three times its relaxation energy, where one vibration gives far too little, and other routes usually take over. The coupling along the line is very weak, as it is where symmetry forbids it, so other vibrations, or a band just past the edge, may carry the capture.", "direct_multiphonon_cross_section_at_300_K_cm²": {"HSE06": "under 1e-24", "r²SCAN": 4.9e-23}, "in_HSE06": {"coupling_eV_per_u½Å": 0.0018, "coupling_taken_at": "Zn_In(0)", "Sommerfeld_factor_at_300_K": 1.0}}, "hole_capture": {"reaction": "Zn_In(-1) + h⁺ → Zn_In(0)", "centre": "attractive", "energy_released_eV": {"HSE06": 0.54, "DD-r²SCAN": 1.08, "HISS": 0.97, "r²SCAN": 0.22}, "barrier_rests_on_an_extended_curve_in": "HSE06, DD-r²SCAN, HISS and r²SCAN", "barrier_on_the_curves_eV": {"HSE06": 0.0, "DD-r²SCAN": 0.03, "HISS": 0.0, "r²SCAN": 0.02}, "Marcus's_barrier_eV": {"HSE06": 0.0, "DD-r²SCAN": 0.0, "HISS": 0.01, "r²SCAN": 0.02}, "emitted_light_eV": {"DD-r²SCAN": 0.35, "HISS": 0.05}, "absorbed_light_that_frees_the_carrier_eV": {"HSE06": 1.2, "DD-r²SCAN": 2.36, "HISS": 2.41, "r²SCAN": 0.66}, "doubts_on_the_cross_section": "A value over 2.1e-14 cm² passes what s-wave scattering allows at 300 K, so it only shows that the capture is very fast.", "direct_multiphonon_cross_section_at_300_K_cm²": {"HSE06": 1.4e-13, "r²SCAN": 3.7e-14}, "in_HSE06": {"coupling_eV_per_u½Å": 0.028, "coupling_taken_at": "Zn_In(0)", "Sommerfeld_factor_at_300_K": 18.0, "coefficient_at_300_K_cm³_per_s": 1.1e-06, "cross_section_cm²": {"150 K": 3.1e-13, "450 K": 8.2e-14}, "its_activation_energy_near_300_K_eV": -0.03}}, "agreement_between_methods": {"the_level_lies": {"in the gap's lower half": "HSE06, DD-r²SCAN, HISS and r²SCAN"}, "the_lower_barrier_on_the_curves_is": {"the hole's": "HSE06, DD-r²SCAN, HISS and r²SCAN"}, "the_electron's_capture_is": {"inverted": "HSE06, DD-r²SCAN, HISS and r²SCAN"}, "the_hole's_capture_is": {"not inverted": "HSE06 and r²SCAN", "inverted": "DD-r²SCAN and HISS"}, "range_of_λ_among_the_hybrids_as_percent_of_its_mean": 61}, "atoms_in_HSE06": {"orbital_that_takes_the_carrier": "By Löwdin's projections at x = 0.5 and one k-point, which can make like atoms differ, it has 16% on O2 (mostly p), 16% on O4 (mostly p), 16% on O1 (mostly p), 16% on O3 (mostly p) and 8% on Zn1 (mostly d), and 5% on the half of the atoms that is furthest from the defect.", "bonds_and_near_distances_that_change_most_Å_from_0_to_-1": ["O1–Zn1 2.043 → 2.129", "O2–Zn1 2.043 → 2.129", "O3–Zn1 2.043 → 2.124", "O4–Zn1 2.044 → 2.124", "O2–In2 2.180 → 2.122", "In1–O4 2.179 → 2.121"], "columns": "atom | place at x = 0, in Å from the defect's middle | move to x = 1, in Å | moments at x = 0 and 1, in μB | Bader charges likewise", "nearest_atoms": ["Zn1 | 0.00 0.00 0.00 | 0.00 0.00 0.00 | 0.11 0.00 | 1.45 1.38", "O1 | 1.58 -0.87 -0.96 | 0.08 -0.04 -0.02 | 0.18 0.00 | -1.20 -1.31", "O2 | -1.58 0.87 0.96 | -0.08 0.04 0.02 | 0.19 0.00 | -1.20 -1.31", "O3 | -0.03 -1.80 0.96 | 0.00 -0.08 0.02 | 0.18 0.00 | -1.20 -1.31", "O4 | 0.03 1.80 -0.96 | 0.00 0.08 -0.02 | 0.19 0.00 | -1.20 -1.31", "O5 | 1.70 0.98 1.16 | -0.01 -0.01 0.00 | -0.01 0.00 | -1.33 -1.33", "O6 | -1.70 -0.98 -1.16 | 0.01 0.01 0.00 | -0.01 0.00 | -1.33 -1.33", "In1 | 1.67 2.83 0.04 | -0.02 -0.01 -0.02 | 0.00 0.00 | 1.98 1.98", "In2 | -3.29 -0.03 -0.04 | 0.01 0.01 0.02 | 0.00 0.00 | 1.98 1.98"]}, "curves_in_HSE06": {"columns": "x | Q in u½Å | the cell's energy in eV above its own minimum, of Zn_In(0) | of Zn_In(-1). Brackets mark a point that the curve leaves out, as one charge's electrons are changing their state there or before it, and a dash one that wasn't obtained.", "points": ["-2.63 | -3.71 | 2.618 | 5.590", "-1.97 | -2.78 | 1.414 | 3.670", "-1.32 | -1.86 | 0.613 | 2.200", "-0.67 | -0.94 | 0.151 | 1.117", "0.00 | 0.00 | 0.000 | 0.397", "0.25 | 0.35 | 0.020 | 0.222", "0.50 | 0.70 | 0.077 | 0.098", "0.75 | 1.06 | 0.168 | 0.024", "1.00 | 1.41 | (0.281) | 0.000", "1.60 | 2.25 | (0.527) | 0.138", "2.25 | 3.17 | – | 0.596", "2.92 | 4.12 | – | 1.396", "3.63 | 5.12 | – | 2.596"]}, "host_crystal": {"primitive_cell_Å": ["6.6346 0.0248 0.0275", "-1.6479 2.8543 0.0000", "1.6985 0.9806 8.6074"], "supercell_matrix": [[-2, -3, 1], [0, 3, -1], [-1, -3, -1]], "nearest_image_Å": 13.2, "means_over_directions_in_r²SCAN": {"optical_permittivity": 4.05, "static_permittivity": 11.9, "mean_longitudinal_optical_phonon_meV": 70}, "masses_of_one_band_and_valley_in_HSE06": {"electron": {"density_of_states": 0.25, "harmonic_mean": 0.25}, "hole": {"density_of_states": 2.1, "harmonic_mean": 1.7}}}, "notes_on_the_results": {"notes_with_values_in_HSE06_unless_they_name_another_method": ["This Zn_In(-1) lies 0.02 eV above the lowest that was found at that charge, which lies on site 2 of In's 2 kinds (6 O at a mean 2.19 Å in the crystal). The level between the two charges' lowest states, which needs a change of site, is at 0.51 eV from the valence band's edge.", "In DD-r²SCAN and HISS an atom ended over 0.25 Å from its start, so the values are for another structure than HSE06's.", "In DD-r²SCAN and HISS the carrier changes its orbital on the defect between the minima. The curves keep to one orbital, so barriers beyond that change are less sure."]}, "run_times": ["HSE06 relaxation and search for lower electronic states in our DFT code, 3 runs (168 atoms): 21 to 40 s each on one H200.", "HSE06 in our DFT code: both charges' relaxations, the points of both curves, and the searches for lower electronic states (168 atoms): 200 s on one H200.", "HSE06 relaxation of the perfect supercell, and band edges in the primitive cell, in our DFT code (168 atoms): 20 s on one H200.", "HSE06 electron–phonon couplings with the band edges in our DFT code (168 atoms): 156 s on one H100.", "DD-r²SCAN in our DFT code: both charges' relaxations, the points of both curves, and the searches for lower electronic states (168 atoms): 438 s on one H200.", "DD-r²SCAN relaxation of the perfect supercell, and band edges in the primitive cell, in our DFT code (168 atoms): 27 s on one H200.", "HISS in our DFT code: both charges' relaxations, the points of both curves, and the searches for lower electronic states (168 atoms): 367 s on one H200.", "HISS relaxation of the perfect supercell, and band edges in the primitive cell, in our DFT code (168 atoms): 41 s on one H200.", "r²SCAN in our DFT code: both charges' relaxations, the points of both curves, and the searches for lower electronic states (168 atoms): 699 s on 32 vCPUs (AMD EPYC).", "r²SCAN relaxation of the perfect supercell, and band edges in the primitive cell, in our DFT code (168 atoms): 18 s on 32 vCPUs (AMD EPYC)."]}